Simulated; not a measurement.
{"formula": "HfZrSe4", "space_group": "C2/m", "property": "spin–orbit splittings at the band edges", "method": {"name": "r²SCAN with spin–orbit coupling", "program": "dft", "known_error": "In our tests on 11 semiconductors with no atom heavier than tellurium, r²SCAN's split-off energies were typically 5% under the measured ones (in Carrier and Wei, arXiv:cond-mat/0403409), while its gaps are usually too narrow, and its spin splittings have had only one test against measurement (Sakano et al., arXiv:1205.3005)."}, "notes": ["The bands, and so the gap, were made self-consistent with spin–orbit coupling, with no atom moved.", "The crystal has an inversion, which with time reversal keeps every level twofold, so no band's spins are split.", "Coordinates of k are in the reciprocal axes of the conventional cell.", "The remaining notes are on the crystal's structure and ground state.", "With spin–orbit coupling a gap in r²SCAN+rVV10 is usually too narrow, so it needn't be nearer the real one than the gap without."], "caution": "The crystal's structure or ground state is in some doubt; see the notes after the results.", "values": {"r²SCAN_gap_without_the_coupling_eV": 0.61, "r²SCAN_gap_with_the_coupling_eV": 0.45, "valence_top_at": "Γ", "conduction_bottom_at": "zone-boundary point k = (1, 0, 0)", "valence_split_off_energy_eV": 0.5, "valence_spin_splitting_meV": 0, "valence_spin_splitting_coefficient_α_eV_Å": 0, "conduction_spin_splitting_meV": 0, "conduction_spin_splitting_coefficient_α_eV_Å": 0}, "structure": {"cell": {"a": 12.894, "b": 3.772, "c": 6.534, "beta": 99.74}, "sites": [["Hf", "2a", 0, 0, 0], ["Zr", "2d", 0, 0.5, 0.5], ["Se", "4i", 0.1232, 0, 0.3718], ["Se", "4i", 0.3773, 0, 0.1231]], "relaxed_in": "r²SCAN+rVV10", "starting_structure": "a calculated one from the Alexandria database"}, "ground_state": {"method": "r²SCAN+rVV10", "program": "dft", "energy_above_hull_meV_per_atom": 10, "magnetic_order": "none"}, "notes_on_the_results": {"notes": ["Without the coupling, the valence edge at Γ has three levels within 135 meV. With it, the second pair of levels there lies 92 meV lower than the first, and the third 555 meV lower. That fits one threefold level which the crystal field has split, with a split-off energy of 496 meV, though the levels' orbitals weren't examined.", "Without the coupling, the conduction edge isn't a threefold level that lies clear of the other bands, so it gets no split-off energy.", "The remaining notes are on the crystal's structure and ground state.", "Another structure of this formula, one built by analogy in space group P2/m, lies 9 meV per atom below the crystal.", "At its size, the gap in r²SCAN+rVV10 is typically 20 to 40% too narrow, by our tests, and can be under half the real one."]}, "run_times": {"this_property": ["r²SCAN single point, 2 runs (6 atoms): 7 s (72 k-points) and 13 s (240 k-points) on 4 vCPUs (AMD EPYC).", "r²SCAN single point with band energies (6 atoms, 128 k-points, bands at 214 k-points): 11 s on 16 vCPUs (AMD EPYC).", "r²SCAN single point with band energies (6 atoms, 128 k-points, bands at 35 k-points): 10 s on 4 vCPUs (AMD EPYC).", "r²SCAN+SOC single point with band energies (6 atoms, 96 k-points, with a search for the band edges over many further k-points): 14 s on 16 vCPUs (AMD EPYC).", "Together these used 8.7 vCPU-minutes."]}}